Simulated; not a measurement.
{"formula": "Fe3Sn", "space_group": "P6_3/mmc", "property": "surface energy and work function", "of": {"face": "(1 0 -1 0)", "termination": "Sn, with Fe at 0.15 Å beneath it as cut"}, "method": {"name": "r²SCAN on a slab", "program": "dft", "known_error": "In our r²SCAN tests on four faces of Fe and Ni, work functions were 0.25 to 1.0 eV too low, and Fe's mean surface energy matched measurement; other magnets' are untested."}, "notes": ["The slab was started in the crystal's magnetic order, and no other was tried at the face.", "The surface stress is rough: in our test on one face of a metal, it went from 0.8 to 1.9 N/m with the mesh and the thickness.", "The moments are sizes, for each element's outermost atoms, however deep those lie. Each is within a sphere whose radius is about 0.4 of its atom's shortest bond, so a change in that bond at the face changes the value by that alone.", "The cut breaks 33.5 Fe–Sn (2.75 to 2.78 Å) and 16.8 Fe–Fe (3.01 Å) bonds per nm², for the two new faces together.", "The slab is bare and stoichiometric. A learned potential (PET-OMat) chose its cut and starting positions, from which r²SCAN relaxed it. A reconstruction may have been missed, and no other thickness was tried.", "The values leave out spin–orbit coupling.", "The remaining notes are on the crystal's structure and ground state.", "r²SCAN puts the magnetic metals Cr, Fe and Co too low in energy beside many of their compounds, so one that has been made can seem unstable, most of all where that element is among its competing phases. r²SCAN puts grey tin, the reference for Sn, about 0.1 eV per atom too far below white tin, the metal (against the real difference in Mehl et al., arXiv:2010.07168). So a metal's formation energy can be about 0.1 eV too high for each Sn atom, as our fit to measured intermetallics also finds, with a wide scatter. That changes its energy above the hull only where elemental Sn is a competing phase.", "r²SCAN can give a metal moments that are too large, or that the real one lacks, and can choose the wrong order."], "structure": {"cell": {"a": 5.493, "c": 4.342}, "sites": [["Fe", "6h", 0.8495, 0.699, 0.25], ["Sn", "2c", "1/3", "2/3", 0.25]], "relaxed_in": "r²SCAN", "starting_structure": "a measured one from the Crystallography Open Database", "slab": {"atoms": 24, "thickness_A": 14.3, "surface_cell": {"a": 4.34, "b": 5.49, "gamma": 90.0}}}, "values": {"surface_energy_J_per_m2": 1.18, "work_function_eV": 4.52, "tensile_surface_stress_averaged_over_directions_N_per_m": 2.0, "outer_atoms_move_out_from_slab_middle_A": {"Sn": 0.11}, "moment_within_spheres_of_topmost_atoms_μB": {"Fe": 2.88}, "their_moment_within_spheres_in_the_crystal_μB": {"Fe": 2.78}}, "ground_state": {"method": "r²SCAN", "program": "dft", "energy_above_hull_meV_per_atom": 64, "magnetic_order": "ferromagnetic"}, "run_times": {"this_property": ["The learned potential PET-OMat, first guess at the structure, which DFT may not use (8 atoms): 10 s on 4 vCPUs (AMD EPYC).", "The learned potential PET-OMat, screening and relaxations of candidate slabs, 3 runs (at most 96 atoms): from 27 s (1 face) to 2.3 min (12 faces) on 16 vCPUs (AMD EPYC), summing to 3.5 min.", "r²SCAN relaxation in a fixed cell, 3 runs (spin-polarised, cell with vacuum): from 2.0 min (24 atoms, 49 k-points, 6 steps) to 8.9 min (32 atoms, 49 k-points, 6 steps) on 16 vCPUs (AMD EPYC), summing to 15 min.", "r²SCAN single point, 6 runs (spin-polarised): from 17 s (8 atoms, 1,500 k-points) to 3.9 min (8 atoms, 2,100 k-points) on 16 vCPUs, summing to 12 min.", "Together these used 8.2 vCPU-hours.", "These runs were for 3 cuts of its faces together."]}}